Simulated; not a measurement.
{"material": "amorphous Hf₆₂La₂₄Al₁₄ oxide", "family": "optical oxide films and glasses", "design": {"base": "Hf", "second": "Al", "second_percent": 14, "third": "La", "third_percent": 24, "fourth": null, "fourth_percent": 0}, "nominal_atomic_percent": {"Al": 4.98, "Hf": 22.06, "La": 8.54, "O": 64.41}, "method": "One cell of this glass, which learned potentials quenched from the melt and DFT then relaxed. One cell's values scatter about the glass's. Springs kept the hot anions from pairing. So fast a quench leaves more disorder than a real glass has, and the composition may really crystallise or unmix. VASP then calculated the cells in r²SCAN+rVV10 at one k-point, without spin. A cell counts as relaxed if no force is over 0.15 eV/Å. A learned potential proposes how the ions follow a strain or a field, and directions in which it slides are pinned. That can leave one cell's modulus a fifth too high. The moduli are Voigt's averages, an upper bound. Neighbours are counted within 1.32 times the cation's usual distance to its three nearest anions, and their means are over the cations. The mean bond length averages each kind of bond's median. The formation energy is from the elements' crystals and molecules, whose runs had their own cutoff and k-meshes, with no correction. The electrons' responses are plain r²SCAN's. The spectrum is of independent electrons on a finer mesh, with the empty bands raised by HSE06's shift. Tauc's line is fitted where α is 30,000 to 200,000 per cm, and no gap is given where it ends well below the cells' lowest transitions. The index is at 633 nm, from ε∞ in a finite field, with that spectrum's dispersion.", "check_against_measurements": {"summary": "Against measurements on dense films and bulk glasses of oxides and oxynitrides, this method's mean error, and its root-mean-square error in a change, were: density 1% low and 5% (45 cases); Young's modulus 18% low and 21% (29 cases); index 1% high and 3% (34 cases); dielectric constant κ 3% low and 37% (76 cases); Tauc gap 13% low and 23% (31 cases, and 1 with no value). Over amorphous materials of all sorts, they were 1% high and 2% for 50 bond lengths, and 1% high and 13% for 53 coordination numbers. No formation energy or thermal conductivity was compared.", "properties": {"density": {"bar": "met", "least_change_taken_as_resolved": "12%"}, "Young's modulus": {"bar": "missed, with an error in a change of 21% (23% among films), against a bar of 11% and 64% for predicting no change", "least_change_taken_as_resolved": "26%"}, "refractive index": {"bar": "missed, with an error in a change of 4.1% among films, against a bar of 3.5% and 19% for predicting no change", "least_change_taken_as_resolved": "7%"}, "dielectric constant κ": {"bar": "missed, with an error in a change of 37% (45% among films), against a bar of 15% and 90% for predicting no change", "least_change_taken_as_resolved": "57%"}, "Tauc gap": {"bar": "missed, with an error in a change of 23%, against a bar of 9% and 39% for predicting no change", "least_change_taken_as_resolved": "26%"}, "mean bond length": {"bar": "missed, with an error in a change of 2.7% among films, against a bar of 2% and 22% for predicting no change", "least_change_taken_as_resolved": "4%"}, "mean coordination number": {"bar": "missed, with an error in a change of 13% (15% among films), against a bar of 10% and 69% for predicting no change", "least_change_taken_as_resolved": "17%"}}}, "atoms_in_the_cell": {"Al": 5, "Hf": 22, "La": 7, "O": 62}, "density_g_per_cm3": 8.098, "youngs_modulus_gpa": 127.445, "mean_coordination": 6.235, "mean_bond_length_angstrom": 2.168, "formation_energy_ev_per_atom": -3.704, "static_dielectric_constant": 18.701, "refractive_index": 2.035, "tauc_gap_ev": 5.668, "bulk_modulus_gpa": 124.285, "shear_modulus_gpa": 47.944, "electronic_dielectric_constant": 4.032, "hse06_gap_between_levels_at_gamma_ev": 5.615, "failures": [], "structure_from_the_learned_potential": {"cubic_cell_side_angstrom": 10.757, "positions_angstrom": {"Al": [[10.138, 6.932, 3.691], [8.662, 1.538, 4.221], [8.449, 8.96, 5.582], [3.072, 0.624, 5.63], [8.38, 9.328, 2.608]], "Hf": [[3.073, 4.934, 9.727], [1.561, 5.49, 1.75], [4.228, 4.687, 3.584], [1.719, 1.329, 9.199], [8.528, 7.258, 8.371], [6.454, 2.369, 2.112], [5.351, 1.774, 9.299], [0.847, 2.79, 4.151], [5.893, 10.281, 3.893], [4.453, 8.087, 1.894], [10.14, 4.108, 9.719], [6.025, 9.859, 7.181], [1.399, 9.144, 1.159], [0.849, 7.066, 9.088], [3.812, 8.863, 9.365], [6.12, 2.536, 6.026], [7.066, 9.304, 10.315], [0.466, 9.866, 4.053], [9.216, 4.263, 2.567], [0.708, 9.587, 7.314], [8.755, 1.045, 7.804], [2.865, 3.503, 6.823]], "La": [[9.195, 4.404, 6.354], [6.79, 5.661, 0.246], [9.659, 0.863, 0.648], [6.872, 6.659, 4.171], [3.183, 1.193, 1.768], [5.53, 5.757, 7.477], [2.95, 7.619, 5.438]], "O": [[6.597, 1.781, 4.162], [1.982, 10.207, 2.837], [10.172, 9.492, 5.773], [0.826, 7.759, 4.178], [4.409, 8.529, 7.407], [2.684, 1.442, 7.153], [0.257, 2.413, 10.205], [10.183, 8.476, 8.422], [8.528, 2.1, 2.36], [5.067, 6.206, 2.376], [0.007, 0.637, 8.054], [10.371, 6.06, 2.173], [7.537, 5.555, 8.703], [3.205, 5.357, 7.513], [3.552, 1.585, 10.137], [7.146, 4.41, 2.524], [3.372, 9.454, 0.624], [8.349, 7.237, 6.354], [1.588, 7.754, 7.291], [8.317, 1.965, 5.999], [2.305, 4.958, 3.637], [8.862, 8.142, 3.867], [6.839, 8.403, 8.381], [4.844, 0.274, 5.637], [1.204, 0.242, 0.281], [0.51, 3.549, 2.295], [8.936, 4.331, 0.467], [7.914, 10.164, 1.149], [1.047, 3.708, 5.917], [2.895, 7.049, 9.619], [0.413, 7.994, 10.734], [9.114, 3.03, 8.349], [9.083, 5.619, 4.228], [2.517, 1.672, 4.293], [3.057, 4.498, 0.914], [10.239, 9.588, 2.217], [8.195, 0.2, 9.54], [5.426, 8.092, 0.042], [4.757, 6.116, 5.052], [10.516, 1.025, 4.136], [8.055, 10.116, 6.889], [10.184, 5.752, 8.354], [1.996, 9.967, 5.626], [9.566, 3.234, 4.308], [4.632, 3.069, 2.512], [5.397, 0.521, 2.17], [4.914, 3.13, 7.82], [2.126, 3.374, 8.757], [6.481, 1.2, 7.62], [2.487, 7.328, 1.883], [6.882, 4.366, 6.009], [2.246, 10.001, 8.77], [5.02, 5.171, 9.707], [4.344, 3.458, 5.312], [6.534, 8.876, 5.384], [8.142, 7.634, 10.445], [5.354, 10.375, 9.264], [0.996, 5.346, 10.374], [6.367, 2.473, 0.076], [4.28, 9.004, 3.679], [6.595, 8.608, 2.661], [8.084, 10.513, 3.969]]}}, "structure_relaxed_by_dft": {"cubic_cell_side_angstrom": 10.731, "positions_angstrom": {"Al": [[10.108, 6.923, 3.67], [8.645, 1.536, 4.21], [8.426, 8.924, 5.567], [3.062, 0.627, 5.606], [8.361, 9.308, 2.595]], "Hf": [[3.072, 4.904, 9.718], [1.534, 5.481, 1.742], [4.19, 4.668, 3.555], [1.71, 1.318, 9.177], [8.525, 7.258, 8.373], [6.435, 2.359, 2.11], [5.345, 1.781, 9.273], [0.835, 2.811, 4.148], [5.885, 10.256, 3.883], [4.448, 8.068, 1.887], [10.107, 4.105, 9.69], [6.011, 9.839, 7.156], [1.392, 9.115, 1.165], [0.869, 7.038, 9.059], [3.81, 8.838, 9.353], [6.096, 2.54, 6.005], [7.04, 9.294, 10.299], [0.462, 9.854, 4.05], [9.189, 4.253, 2.56], [0.717, 9.564, 7.295], [8.73, 1.054, 7.77], [2.856, 3.494, 6.811]], "La": [[9.176, 4.428, 6.347], [6.772, 5.645, 0.254], [9.623, 0.873, 0.614], [6.844, 6.63, 4.159], [3.167, 1.192, 1.749], [5.525, 5.769, 7.465], [2.937, 7.578, 5.407]], "O": [[6.579, 1.77, 4.145], [1.984, 10.184, 2.832], [10.144, 9.46, 5.766], [0.82, 7.744, 4.16], [4.422, 8.474, 7.4], [2.685, 1.43, 7.138], [0.261, 2.416, 10.172], [10.177, 8.465, 8.417], [8.515, 2.092, 2.361], [5.057, 6.185, 2.365], [0.006, 0.64, 8.024], [10.325, 6.061, 2.145], [7.54, 5.541, 8.686], [3.19, 5.348, 7.508], [3.549, 1.596, 10.111], [7.122, 4.4, 2.52], [3.366, 9.437, 0.624], [8.329, 7.21, 6.35], [1.593, 7.728, 7.268], [8.287, 1.972, 5.977], [2.267, 4.954, 3.651], [8.834, 8.125, 3.861], [6.841, 8.396, 8.368], [4.833, 0.282, 5.619], [1.201, 0.24, 0.274], [0.507, 3.552, 2.279], [8.91, 4.304, 0.468], [7.882, 10.164, 1.153], [1.026, 3.704, 5.926], [2.909, 7.017, 9.612], [0.418, 7.951, 10.711], [9.082, 3.021, 8.329], [9.065, 5.61, 4.208], [2.492, 1.674, 4.279], [3.062, 4.497, 0.95], [10.213, 9.558, 2.207], [8.165, 0.198, 9.506], [5.409, 8.061, 0.029], [4.74, 6.081, 5.026], [10.484, 1.029, 4.143], [8.032, 10.09, 6.864], [10.169, 5.737, 8.332], [1.988, 9.945, 5.609], [9.54, 3.234, 4.302], [4.615, 3.043, 2.507], [5.386, 0.505, 2.154], [4.893, 3.118, 7.781], [2.122, 3.358, 8.736], [6.475, 1.203, 7.603], [2.481, 7.314, 1.883], [6.854, 4.377, 5.975], [2.243, 9.969, 8.754], [5.021, 5.107, 9.692], [4.319, 3.437, 5.283], [6.518, 8.845, 5.367], [8.134, 7.628, 10.435], [5.335, 10.356, 9.24], [1.002, 5.316, 10.355], [6.362, 2.466, 0.076], [4.275, 8.969, 3.68], [6.586, 8.578, 2.633], [8.066, 10.486, 3.961]]}}, "run_times": ["melt and quench on the learned potential PET-MAD-S 1.6 (with VASP's single points, to correct its pressure), 6 runs (96 to 104 atoms): 6,024 to 8,509 s each on 4 vCPUs (AMD EPYC).", "r²SCAN+rVV10 relaxation in VASP, 6 runs (96 to 104 atoms): 339 to 832 s each on 16 vCPUs (AMD EPYC, Intel Xeon).", "r²SCAN response to a field in VASP, 4 runs (96 to 104 atoms): 1,770 to 3,020 s each on 16 vCPUs (AMD EPYC, Intel Xeon).", "r²SCAN+rVV10 force constants in VASP, 4 runs (96 to 104 atoms): 714 to 1,196 s each on 16 vCPUs (AMD EPYC, Intel Xeon).", "r²SCAN+rVV10 elastic constants in VASP, 6 runs (96 to 104 atoms): 1,048 to 2,717 s each on 16 vCPUs (AMD EPYC, Intel Xeon).", "HSE06 levels in VASP, 4 runs (96 to 104 atoms): 224 to 409 s each on 16 vCPUs (Intel Xeon).", "r²SCAN optical spectrum in VASP, 4 runs (96 to 104 atoms): 770 to 1,151 s each on 16 vCPUs (AMD EPYC, Intel Xeon)."]}